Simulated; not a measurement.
{"formula": "PdAu3Ga2", "space_group": "C2/m", "property": "optical response and colour of a metal", "method": {"name": "r²SCAN", "program": "dft", "known_error": "In our tests on 21 metals, its reflectance near 633 nm missed the measured one by 4 percentage points in the median, but by 19 to 28 in copper, TiN and AuAl₂, and in an earlier test by 38 in VN."}, "notes": ["The spectrum is that of independent particles, without local fields or spin–orbit coupling. The free electrons' damping isn't calculated, but taken as 0.1 eV. The transitions between bands are smeared by 0.1 eV, and their lifetimes, which would smooth peaks and dips, are left out.", "A reflectance is a flat surface's at normal incidence, and the colour is that of its mirror reflection in daylight. They and ε are means over polarisations. The film is free-standing and has that mean ε, and the sunlight is AM1.5G. The sphere is far smaller than the wavelength, and a value for a range is a mean over photon energy.", "r²SCAN puts the filled d bands of Au too high, so any transitions from them begin too low, in a true metal by some tenths of an eV.", "The lowest plasmon is taken as the first energy at which ε₁ rises through zero with an ε₂ under 2, or under 5 if that zero is sharp."], "values": {"unscreened_plasma_energy_of_free_electrons_eV": 5.54, "least_unscreened_plasma_energy_over_polarisations_eV": 5.0, "polarisation_of_plasmon_and_onset": "in the direction in which the crystal conducts best", "lowest_plasmon_eV": null, "interband_onset_eV": null, "reflectance_percent": {"450 nm": 58, "550 nm": 68, "633 nm": 72, "650 nm": 73}, "permittivity_at_633_nm": {"ε1": -16, "ε2": 18}, "interband_ε2": {"0.5 eV": 100, "0.75 eV": 62, "1 eV": 47, "1.25 eV": 36, "1.5 eV": 28, "2 eV": 16, "3 eV": 9.5, "5 eV": 6.1}, "plasmonic_quality_−ε1/ε2_at_633_nm": 0.9, "colour_CIELAB": {"L*": 86, "a*": 1, "b*": 9, "C*": 9}, "sunlight_absorbed_by_an_opaque_piece_percent": 29, "daylight_through_a_10_nm_film_percent": 27, "width_of_hyperbolic_range_eV": 0.0, "absorption_of_a_small_sphere_in_water_um2_per_um3": {"400 to 700 nm": 19, "700 to 1350 nm": 3.3}, "mean_interband_ε2_from_800_to_2500_nm": 51}, "structure": {"cell": {"a": 13.307, "b": 3.758, "c": 9.36, "beta": 121.23}, "sites": [["Pd", "4i", 0.1316, 0, 0.067], ["Au", "4i", 0.0253, 0, 0.3421], ["Au", "4i", 0.2934, 0, 0.6351], ["Au", "4i", 0.3728, 0, 0.3787], ["Ga", "4i", 0.2131, 0, 0.8643], ["Ga", "4i", 0.4906, 0, 0.1319]], "relaxed_in": "r²SCAN", "starting_structure": "a calculated one from the Alexandria database"}, "ground_state": {"method": "r²SCAN", "program": "dft", "energy_above_hull_meV_per_atom": 72, "magnetic_order": "none"}, "notes_on_the_results": {"notes": ["The free electrons' plasma energy is 5.54 eV (6.0 along b, 5.6 at 4° from a and 5.0 nearly perpendicular to the ab plane). The plasmon is given for light polarised in the direction in which the crystal conducts best. That polarisation's ε₁ first rises through zero at 11.14 eV, but with an ε₂ of 2.2 that is too damped to count as a plasmon. With such a loss a zero counts only if its width is under a fifth of its energy, and this one's width is 8.65 eV. That polarisation has no plasmon up to 24 eV.", "For light polarised in the direction in which the crystal conducts best, the ε₂ of the transitions between bands is already over 1 at 0.3 eV, the lowest energy that is looked at, so no onset is given.", "At 633 nm, depending on the polarisation, the reflectance runs from 67 to 75%, a contrast of 8 points.", "The absorption of a small sphere of it in water has no strong, clear peak between 0.5 and 5 eV, but rises to 73 μm² per μm³ by 5 eV. The sphere's plasmon needs ε₁ near −3.5 and a small ε₂."]}, "run_times": {"this_property": ["r²SCAN single point with independent-particle optics (12 atoms, 300 k-points, 173 bands, k·p interpolation between the k-points): 73 s on 16 vCPUs (Intel Xeon)."]}}